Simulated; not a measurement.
{"formula": "KAgO", "space_group": "I4/mmm", "property": "dielectric response", "method": {"name": "r²SCAN perturbation theory, at 0 K", "program": "dft", "known_error": "In our tests against measurements, in r²SCAN, electronic permittivities under 5, in transition metals' compounds, were typically 10% off (4 crystals), and static ones under 20 were 4% off (85, mostly measured at room temperature)."}, "notes": ["The indices and the reflectance, at normal incidence, hold well below the gap and above the vibrations, and the polarisability is by Clausius and Mossotti's relation. A single permittivity is a mean over directions, and the single index and the reflectance follow from the mean electronic permittivity. The principal indices are listed lowest first, and the birefringence is their spread.", "Tensors have x along a and y in the plane of a and b, and a Born tensor is that of the atom at its site's listed position, with a row for each direction of the field.", "The listed frequencies are harmonic, at Γ and transverse, with each degenerate set given once. Stability away from Γ wasn't calculated.", "The remaining notes are on the crystal's structure and ground state.", "r²SCAN puts Cu's and Ag's filled d levels too high, so such a compound's gap is typically 0.8 to 1.5 eV too narrow, and can close."], "structure": {"cell": {"a": 9.837, "c": 5.447}, "sites": [["K", "8i", 0.3213, 0, 0], ["Ag", "8h", 0.3513, 0.3513, 0], ["O", "8j", 0.2049, 0.5, 0]], "relaxed_in": "r²SCAN", "starting_structure": "a measured one from the Crystallography Open Database"}, "values": {"static_permittivity": 5.87, "electronic_permittivity": 3.65, "ionic_permittivity": 2.22, "refractive_index": 1.91, "principal_refractive_indices": [1.756, 1.984, 1.984], "birefringence": 0.228, "reflectance_below_the_gap": 0.098, "electronic_polarisability_Å3_per_formula_unit": 7.38, "static_permittivity_tensor": [[6.33, 0, 0], [0, 6.33, 0], [0, 0, 4.96]], "electronic_permittivity_tensor": [[3.94, 0, 0], [0, 3.94, 0], [0, 0, 3.08]], "born_charges_e": [{"site": "K", "mean": 1.2, "tensor": [[0.97, 0, 0], [0, 1.35, 0], [0, 0, 1.29]]}, {"site": "Ag", "mean": 0.43, "tensor": [[0.79, -0.96, 0], [-0.96, 0.79, 0], [0, 0, -0.27]]}, {"site": "O", "mean": -1.64, "tensor": [[-1.82, 0, 0], [0, -2.08, 0], [0, 0, -1.02]]}], "infrared_active_frequencies_cm-1": [104, 127, 129, 158, 267, 443, 502], "permittivity_that_each_adds": [0.47, 0.32, 0.01, 0.63, 0.3, 0.02, 0.47], "other_optical_frequencies_cm-1": [47, 65, 65, 78, 88, 113, 120, 133, 145, 147, 150, 153, 216, 241, 464, 467, 492, 501], "highest_polar_longitudinal_frequency_cm-1": 547}, "ground_state": {"method": "r²SCAN", "program": "dft", "energy_above_hull_meV_per_atom": 0, "magnetic_order": "none"}, "notes_on_the_results": {"notes": ["Of the 2.22 that the ions add to the mean permittivity, 0.63 comes from the vibration at 158 cm⁻¹ (kinetic energy 52% K and 41% Ag), 0.47 from that at 502 cm⁻¹ (81% O and 19% Ag) and 0.47 from that at 104 cm⁻¹ (63% K and 37% Ag). The polar vibrations' mean frequency, weighted by what each adds and taken over inverse squares, is 153 cm⁻¹.", "The lowest optical vibration's kinetic energy is 78% Ag and 13% K, and the highest one's 81% O and 19% Ag.", "The structure's symmetry forbids piezoelectricity."]}, "run_times": {"this_property": ["r²SCAN DFPT Γ-point phonons, permittivity and Born charges with their ground state (12 atoms, 81 k-points, further k-points of its own for the field's response): 36 s on 16 vCPUs (AMD EPYC)."]}}